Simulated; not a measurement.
{"property": "adsorption energy", "adsorbate": "SiH2", "adsorbate_name": "silylene", "adsorbate_formula": "H2Si", "surface": "α-quartz SiO₂(0001) with 9.7 geminal silanols per nm²", "series": ["Adsorption of SiHx on α-quartz SiO₂(0001) with 9.7 geminal silanols per nm², changing the number of H", "Adsorption of SiH2 on hydroxylated SiO₂, changing its form and face"], "definition": "The energy of the slab with one adsorbate, less those of the relaxed clean slab and the free adsorbate, so that a negative one means binding. It has no zero-point, thermal or spin–orbit term.", "method": "Plane-wave PAW DFT, with a dipole correction and Gaussian smearing of 0.01 eV, extrapolated to none. r²SCAN+rVV10 relaxed the slabs at a cutoff of 570 eV with the Γ point. rev-vdW-DF2, RPBE-D3, HSE06-D3 and ωB97M-V are self-consistent single points on those structures, at 510 eV (570 for ωB97M-V). D3 is the dftd3 library's, with zero damping for RPBE and Becke–Johnson damping for HSE06. The free adsorbate is in a box, at Γ. The DFT code's cutoffs are the middle of a smooth edge, and its single points have its search for lower electronic states. The slab's runs have no spin, and that with the adsorbate was tested for a magnetic state.", "slab": "The slab was cut from the bulk crystal, with five planes of Si. Its lowest layers are held at the bulk's places, and their cut bonds are capped with OH. Its top was annealed with the learned potential PET-MAD-S 1.6, and r²SCAN+rVV10 then chose among several forms. Its cell has 35 Si, 84 O and 28 H, and one adsorbate on one side, which is 0.70 per nm².", "search": "The learned potential PET-MAD with D3 proposed poses from 80 starts and 24 further moves. DFT took a few steps in 9 trials, and went on to relax 4. The search was for the whole molecule, and didn't look for its reactions, whose products may lie much lower. Starts were put in contact, so a barrier may lie between the gas and a structure here.", "known_errors": "Against 14 measured energies of small molecules on hydroxylated silica, r²SCAN+rVV10 failed our check. It missed them by 0.51 eV on average (95% of their mean), mostly binding too strongly, and changes between like cases by 0.30 eV (326%). The other methods' errors in the energies were 83% in rev-vdW-DF2, 78% in RPBE-D3, 101% in HSE06-D3 and 93% in ωB97M-V. All but one of those cases set a powder against the best site of a small patch of glass, which has deep hollows and strained Si. They leave out additions across a Si–O bond, by a rule made after the first results. On quartz, the one crystal, r²SCAN+rVV10's error was 5%. None of those adsorbates had Si. In 76 adsorptions of molecules on silicon and, less often, its oxide and nitride, mostly weak ones, the mean differences from our values corrected to CCSD(T) were 8% (0.05 eV) for r²SCAN+rVV10, 10% for rev-vdW-DF2, 12% for ωB97M-V, 15% for RPBE-D3 and 17% for HSE06-D3. In 70 random cases, two searches that were at least as thorough as this one differed by over 0.05 eV in five (by up to 1.2 eV, or about 50%), and in a sixth only one of them found a minimum with the molecule whole. So a lower structure is missed in a few per cent or more. In 25 cases, 1.3 to 2 times the area moved the energy by 0.02 eV on average (1%), and 0.19 at most. In 27 cases on nine crystalline faces, a slab half as thick again moved it by 0.01 eV on average (1%) and 0.08 at most, but on rutile TiO₂(110) the thickness moved it by up to 0.3 eV (12%).", "adsorption_energy_eV": {"r²SCAN+rVV10": -1.2, "rev-vdW-DF2": -1.06, "RPBE-D3": -0.86, "HSE06-D3": -1.21, "ωB97M-V": -0.91}, "agreement": "The 5 functionals agree on the sign. They span 0.35 eV, or 29% of r²SCAN+rVV10's value.", "in_r²SCAN+rVV10": {"geometry": {"about": "A bond here is a distance within 0.4 Å of the sum of two covalent radii, or 0.3 Å with H.", "binding": "Its Si is bonded to 1 O of the surface.", "bonds_to_the_surface": {"adsorbate Si (which had bonds to 2 H) to surface O (which had bonds to 1 H and 1 Si)": {"ang": [1.93], "bond_index_ICOBI": [0.47]}}, "height_of_its_lowest_Si_over_the_outermost_O_ang": 1.64, "its_most_changed_bonds_free_and_adsorbed_ang": {"Si–H": [[1.523, 1.505], [1.523, 1.511]]}, "angles_free_and_adsorbed_deg": {"at its bonded Si": [[90.8], [98.0]]}, "largest_move_in_the_slab_but_for_H_ang": {"O": 0.53}, "shortest_distance_to_its_periodic_images_ang": 10.82}, "parts_of_the_energy_eV": {"straining_the_slab": 0.59, "straining_the_adsorbate": 0.03, "joining_the_two_in_those_shapes": -1.82}, "rVV10's_term_within_the_whole_eV": -0.14, "bader_charges_e": {"net_on_the_adsorbate's_atoms": 0.17, "at_its_closest_bonds_before_and_after": {"adsorbate Si (which had bonds to 2 H)": [1.39, 1.57], "surface O (which had bonds to 1 H and 1 Si)": [-1.5, -1.58]}}, "dipole_of_the_free_adsorbate_debye": 0.19, "shift_of_the_vacuum_level_on_adsorption_eV": 0.27, "vibrations": {"about": "Harmonic and unscaled. The slab is fixed but for atoms bonded to the adsorbate (unless 6.5 or more times as heavy as their partner), so some modes are partly the slab's. The zero-point change is with all of it fixed. The adsorbed list has only modes with over 12% of their kinetic energy on the adsorbate, so it may lack the Si–O stretching against the surface, in which mostly the slab's lighter atom moves. Modes against the surface are rough, and those under 100 cm⁻¹ aren't listed.", "free_per_cm": [2041, 2038, 1010], "adsorbed_per_cm": [2105, 2076, 980, 954, 800, 705, 620, 254, 230, 211, 161], "change_of_zero_point_energy_on_adsorption_eV": 0.14}, "other_relaxed_structures": [{"binding": "Its Si is bonded to 1 O of the surface.", "closest_bonds": ["adsorbate Si (which had bonds to 2 H) to surface O (which had bonds to 1 H and 1 Si), 1.93 Å"], "energy_from_the_same_zero_eV": -1.13}], "structure": {"about": "In Å, from the slab's nearest atom, with z along the outward normal.", "cell_ang": [[12.878, 0.0, 0.0], [-6.439, 11.153, 0.0], [0.0, 0.0, 26.0]], "adsorbate": ["Si 1.06 0.17 1.60", "H 0.06 -0.56 2.46", "H 0.55 1.58 1.84"], "nearest_atoms_of_the_slab": ["O 0.00 0.00 0.00", "H 2.96 0.32 0.76", "H -0.22 -0.98 -0.15", "O -1.37 2.29 -0.04", "Si -0.44 1.31 -0.92", "O 3.77 0.65 0.19", "O -0.35 -2.53 -0.05", "O 0.93 2.04 -1.37", "H -0.89 3.95 0.00", "H -2.32 2.06 0.01", "H -1.29 -2.79 0.00", "H 3.92 2.28 0.04"]}}, "orbital_levels_from_the_vacuum_eV": {"about": "A thin slab's edges differ from a thick crystal's, and may be those of either face. An empty level within 1.2 eV of the vacuum is left out.", "r²SCAN+rVV10": {"clean_slab_over_the_whole_zone": {"highest_filled": -8.37, "lowest_empty": -1.91}, "free_adsorbate": {"highest_filled": -6.02, "lowest_empty": -3.78}, "with_the_adsorbate_on_the_mesh": {"highest_filled": -5.48, "lowest_empty": -2.18, "shares_of_those_on_the_adsorbate": [0.63, 0.04]}}, "HSE06": {"clean_slab_over_the_whole_zone": {"highest_filled": -9.29, "lowest_empty": -1.64}, "free_adsorbate": {"highest_filled": -6.49, "lowest_empty": -3.48}, "with_the_adsorbate_on_the_mesh": {"highest_filled": -5.92, "lowest_empty": -1.9, "shares_of_those_on_the_adsorbate": [0.64, 0.03]}}}, "runs_below": "They are those on the slab with its adsorbate, and any that ran out of memory. The references' had like inputs, and are left out with their warnings. The first steps were stopped after six on purpose, which the DFT code can call a failure.", "run_times": ["search for poses with the learned potential PET-MAD-S 1.6.0 and D3 (150 atoms): 1,216 s on 16 vCPUs (AMD EPYC).", "r²SCAN+rVV10 first steps from several poses in the DFT code, 3 runs (150 atoms): 50 to 642 s each on 8 vCPUs (AMD EPYC, Intel Xeon).", "r²SCAN+rVV10 relaxation, 4 runs (150 atoms): 64 to 267 s each on 8 vCPUs (AMD EPYC, Intel Xeon).", "r²SCAN+rVV10 forces at displaced structures, for vibrations, in the DFT code (150 atoms): 1,324 s on 8 vCPUs (Intel Xeon).", "r²SCAN+rVV10 single point, 2 runs (150 atoms): 125 to 274 s each on 8 vCPUs (AMD EPYC, Intel Xeon).", "rev-vdW-DF2 and RPBE single points (150 atoms): 33 s on 8 vCPUs (AMD EPYC).", "HSE06 single point (150 atoms): 230 s on 8 vCPUs (AMD EPYC).", "ωB97M-V single point (150 atoms): 625 s on 8 vCPUs (AMD EPYC)."]}